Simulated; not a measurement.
{"material": "amorphous SiO₂/largely crystalline HfO₂ with an oxide layer of 50% Rb and 50% Sr, at 10.9×10¹⁴ cations/cm²", "family": "thinner and thicker dipole layers between amorphous silica and largely crystalline hafnia", "design": {"dopant": "Rb", "codopant": "Sr", "share": 50, "cations": 12}, "added_cations_1e14_per_cm2": {"Rb": 5.44, "Sr": 5.44}, "method": "Learned potentials made this structure. NEP89 quenched the two films, and PET-MAD relaxed them, and then, with every mass set to 25 u, melted the middle of the stack at 5000 K, held it at 3200 K for 4.5 ps, cooled it to 1400 K in 9 ps and then to 100 K, and relaxed it. r²SCAN at 500 eV (PAW, Γ point, dipole correction) then relaxed it for up to 12 steps, towards 0.12 eV/Å. Atoms tagged 0 stayed where the potentials put them, and those tagged 2 moved as one body. The undoped stacks' and crystalline oxides' values were calculated beforehand in the DFT code, with the same PAW files. A threshold shift is the vacuum step of a blank, which is the same stack with a layer of HfO₂, less this stack's. The blank's layer has as many cations as this one. What HSE06 adds to the blank is taken from a blank with eight. No cell was tested for whether bonds still join the silica to the hafnia.", "check_against_measurements": "At this dose the method failed its check. With La, Al and Y, mean shifts from the blank were 0.37 V off, where predicting no shift gives 0.29, though the three came out in the measured order. From the stack with no layer, which wasn't the check's zero, they were 0.20 V off. The measured values were interpolated or scaled from other doses, and the other elements and quantities are unchecked at this one. No measured shift was compared for Rb. Measured with Sr alone, in other stacks: the most negative of five caps of unknown dose (Kirsch et al., Applied Physics Letters, 2008), whose shifts were 0.25 to 0.6 V in size (Sivasubramani et al., VLSI Symposium 2007).", "limits": "There is no silicon channel, gate metal or fixed charge, and the layer was put at the interface by hand. The potentials have no explicit long-range electrostatics. PET-MAD's energies favour large dipoles more than r²SCAN's do, so it probably exaggerates differences between layers. The slab's free faces can set its gap. The melt's height is fixed by an assumed volume for each oxide, which the added thickness mostly repeats.", "note": "This is one small glass. Its step scatters from glass to glass by 0.6 to 1.2 V, depending on the layer, so only the mean of many is a prediction. A state's shares are as the DFT code divides it among the atoms, and another division would give other shares.", "zero_of_the_shifts": "The blank only adds HfO₂ to HfO₂, which should shift nothing, yet its vacuum step lies 0.41 ± 0.05 V from that of the stack with no layer, for an unknown cause. So the zero of these shifts is unsure by about that much, and those from the blank were mostly more negative than the measured ones.", "threshold_shift_of_all_cells_V": {"mean": -2.36, "standard_error": 0.113, "cells": 120, "mean_from_the_stack_with_no_layer": -1.944}, "r2SCAN": {"vacuum_step_hafnia_less_silica_eV": -0.67, "slab_gap_eV": 4.129, "highest_filled_state_shares": {"O": 0.94, "Si": 0.04, "Hf": 0.0, "Sr": 0.01, "Rb": 0.01}, "lowest_empty_state_shares": {"O": 0.56, "Si": 0.03, "Hf": 0.23, "Sr": 0.12, "Rb": 0.07}, "threshold_shift_V": -1.185, "largest_force_left_eV_per_angstrom": 0.131, "dopants": {"Rb": {"effective_coordination_number": 6.01, "oxygen_bond_angstrom": 2.91, "share_of_its_oxygens_on_Si": 0.81, "share_of_its_oxygens_on_Hf": 0.41}, "Sr": {"effective_coordination_number": 5.21, "oxygen_bond_angstrom": 2.529, "share_of_its_oxygens_on_Si": 0.46, "share_of_its_oxygens_on_Hf": 0.71}}, "Si_O_Si_bridges": 40, "oxygens_on_one_Si": 16, "O_O_bonds": 0}, "structure_from_the_learned_potentials": {"cell_angstrom": [10.5, 10.5, 31.0], "elements": "O O Si O O Si O Si Si O O O Si O O O O O O O O O O Si O O O O O Si Si O Si Si O O O O Si O O O O Si Si O Si Si Si O O Si Si O Si O O O Si O O O Si O Si O O Si O O O Si O O Hf O O O Hf O Hf O O O O O O Hf O O Hf O O O O O Hf O Hf O Hf O Hf O Hf Hf O Hf Hf Hf O Hf O O Hf O O Hf O Hf O Hf O O O O O O O O Hf Hf O Hf O O O O Hf O Hf O O O Sr O O O O Rb Rb Rb Rb O Sr O Sr Sr O Sr O Rb O Rb Sr", "tags": "101110010000011110111100011001100101111000100010100000101101001000011010121221211211122112111121122211222212222121212122112212211112111222211212111111111111111111111", "positions_angstrom": [[6.502, 6.996, 11.399], [4.267, 9.809, 9.009], [7.583, 0.512, 15.384], [3.1, 3.228, 11.94], [9.285, 0.807, 12.209], [1.011, 0.326, 6.961], [6.202, 9.382, 7.088], [6.695, 4.963, 16.168], [4.406, 6.244, 7.43], [1.91, 1.123, 5.86], [3.037, 5.492, 7.821], [6.726, 3.792, 5.4], [10.164, 8.204, 6.849], [1.113, 6.837, 10.357], [6.426, 0.593, 16.535], [0.077, 2.47, 13.641], [6.935, 1.408, 11.356], [7.624, 4.59, 7.819], [2.446, 9.128, 10.657], [9.968, 8.283, 17.392], [8.366, 1.877, 15.715], [2.806, 1.228, 10.209], [8.337, 10.475, 8.079], [10.288, 6.881, 9.39], [7.386, 8.302, 9.127], [2.046, 3.849, 9.586], [7.667, 9.286, 11.587], [5.408, 3.419, 7.682], [9.9, 5.67, 8.384], [1.402, 8.094, 11.443], [9.953, 9.074, 15.971], [10.489, 1.35, 7.667], [3.357, 1.663, 6.387], [2.221, 2.673, 10.762], [8.288, 2.269, 6.747], [0.648, 2.282, 11.092], [2.227, 7.554, 12.771], [2.366, 0.046, 17.838], [7.587, 7.854, 10.656], [9.252, 4.658, 5.896], [2.946, 2.609, 7.668], [0.332, 9.541, 6.235], [7.932, 4.415, 17.186], [2.288, 4.052, 7.996], [7.985, 3.82, 6.428], [8.599, 2.178, 9.383], [7.691, 2.657, 10.613], [4.647, 9.438, 7.467], [2.797, 10.262, 9.55], [0.233, 6.815, 6.214], [1.908, 10.267, 8.185], [6.268, 4.406, 8.672], [8.918, 1.454, 7.985], [4.84, 5.424, 6.064], [9.982, 2.322, 12.19], [10.433, 8.205, 8.463], [0.126, 8.877, 11.877], [6.561, 3.75, 10.131], [7.622, 9.087, 7.742], [9.03, 7.038, 10.445], [4.16, 0.255, 6.614], [5.475, 5.844, 8.639], [7.761, 0.252, 12.224], [4.175, 7.852, 7.22], [10.364, 5.351, 6.852], [8.543, 8.26, 6.689], [1.026, 4.237, 6.995], [2.108, 10.145, 16.316], [2.751, 0.295, 15.024], [4.233, 2.712, 5.47], [7.154, 0.321, 13.77], [5.255, 3.833, 6.086], [5.762, 6.16, 16.764], [6.789, 0.638, 25.539], [1.661, 6.855, 14.69], [6.792, 4.137, 25.549], [1.538, 0.636, 25.54], [5.816, 2.62, 19.097], [2.833, 9.378, 25.171], [2.66, 0.405, 21.03], [6.93, 5.989, 21.446], [9.559, 2.385, 23.78], [0.729, 2.438, 19.632], [5.351, 9.098, 19.874], [2.165, 8.486, 16.267], [9.23, 7.637, 25.592], [6.837, 5.884, 23.588], [3.752, 5.908, 17.011], [5.819, 3.578, 16.132], [6.834, 9.387, 23.582], [1.559, 5.974, 21.448], [5.552, 7.556, 21.951], [2.708, 7.888, 21.386], [5.972, 4.196, 21.715], [6.838, 2.394, 23.586], [0.56, 5.416, 14.263], [7.035, 2.454, 17.449], [1.586, 5.882, 23.588], [2.836, 2.381, 25.173], [6.79, 7.638, 25.541], [9.415, 7.718, 20.419], [3.397, 7.398, 18.426], [8.085, 9.384, 25.166], [4.306, 9.38, 23.78], [0.172, 0.635, 24.066], [8.086, 2.383, 25.17], [5.966, 0.549, 21.841], [8.086, 5.884, 25.173], [2.834, 5.879, 25.175], [0.171, 7.634, 24.067], [3.979, 7.631, 25.598], [6.724, 9.288, 21.381], [3.984, 4.13, 25.6], [3.42, 2.825, 20.718], [5.42, 7.632, 24.07], [0.254, 0.645, 21.948], [4.308, 5.882, 23.787], [4.626, 4.111, 19.918], [1.537, 7.631, 25.543], [0.175, 4.135, 24.07], [3.742, 4.348, 18.121], [1.461, 9.504, 21.496], [9.23, 0.632, 25.591], [9.557, 9.386, 23.774], [3.323, 5.537, 20.743], [3.978, 0.626, 25.593], [1.588, 2.391, 23.586], [1.537, 6.088, 16.94], [0.667, 4.186, 21.837], [0.228, 7.601, 21.969], [4.285, 7.426, 20.267], [5.425, 4.134, 24.074], [0.624, 6.393, 19.631], [1.609, 2.254, 21.319], [7.374, 5.3, 14.763], [4.31, 2.384, 23.786], [1.584, 9.382, 23.584], [9.234, 4.132, 25.593], [5.42, 0.632, 24.068], [8.517, 5.856, 20.206], [1.362, 7.681, 18.104], [1.541, 4.134, 25.548], [8.053, 7.696, 21.881], [9.558, 5.884, 23.784], [0.914, 10.465, 13.421], [8.478, 2.196, 18.782], [0.567, 8.983, 19.739], [8.712, 3.299, 11.73], [8.273, 9.408, 20.038], [3.783, 5.826, 11.005], [8.88, 6.836, 13.155], [5.021, 8.381, 13.408], [6.903, 8.406, 17.682], [8.447, 9.634, 15.671], [10.235, 0.533, 18.655], [3.448, 5.966, 15.037], [4.184, 0.738, 19.303], [7.433, 2.259, 21.164], [0.018, 8.262, 14.724], [9.887, 4.296, 18.912], [0.395, 10.425, 16.137], [5.666, 3.643, 13.198], [5.714, 6.03, 19.805], [2.588, 3.165, 14.69], [9.399, 3.983, 15.06]]}, "structure_after_r2SCAN": {"cell_angstrom": [10.5, 10.5, 31.0], "elements": "O O Si O O Si O Si Si O O O Si O O O O O O O O O O Si O O O O O Si Si O Si Si O O O O Si O O O O Si Si O Si Si Si O O Si Si O Si O O O Si O O O Si O Si O O Si O O O Si O O Hf O O O Hf O Hf O O O O O O Hf O O Hf O O O O O Hf O Hf O Hf O Hf O Hf Hf O Hf Hf Hf O Hf O O Hf O O Hf O Hf O Hf O O O O O O O O Hf Hf O Hf O O O O Hf O Hf O O O Sr O O O O Rb Rb Rb Rb O Sr O Sr Sr O Sr O Rb O Rb Sr", "tags": "101110010000011110111100011001100101111000100010100000101101001000011010121221211211122112111121122211222212222121212122112212211112111222211212111111111111111111111", "positions_angstrom": [[6.501, 6.905, 11.308], [4.267, 9.809, 9.009], [7.793, 0.622, 15.301], [2.915, 3.078, 12.031], [9.326, 0.699, 12.068], [1.011, 0.326, 6.961], [6.202, 9.382, 7.088], [6.717, 5.086, 15.732], [4.406, 6.244, 7.43], [1.91, 1.123, 5.86], [3.037, 5.492, 7.821], [6.726, 3.792, 5.4], [10.164, 8.204, 6.849], [1.144, 6.812, 10.303], [6.7, 0.766, 16.496], [0.192, 2.384, 13.415], [6.942, 1.343, 11.325], [7.624, 4.59, 7.819], [2.446, 9.156, 10.655], [10.394, 8.594, 17.284], [8.538, 2.036, 15.436], [2.871, 1.225, 10.184], [8.337, 10.475, 8.079], [10.288, 6.881, 9.39], [7.386, 8.302, 9.127], [2.101, 3.851, 9.596], [7.66, 9.207, 11.589], [5.408, 3.419, 7.682], [9.9, 5.67, 8.384], [1.462, 8.036, 11.401], [10.292, 9.304, 15.837], [10.489, 1.35, 7.667], [3.357, 1.663, 6.387], [2.186, 2.626, 10.716], [8.288, 2.269, 6.747], [0.604, 2.163, 10.839], [2.322, 7.473, 12.678], [2.684, -0.138, 17.632], [7.585, 7.792, 10.629], [9.252, 4.658, 5.896], [2.946, 2.609, 7.668], [0.332, 9.541, 6.235], [8.108, 4.684, 16.614], [2.288, 4.052, 7.996], [7.985, 3.82, 6.428], [8.599, 2.178, 9.383], [7.663, 2.63, 10.607], [4.647, 9.438, 7.467], [2.805, 10.258, 9.536], [0.233, 6.815, 6.214], [1.908, 10.267, 8.185], [6.268, 4.406, 8.672], [8.918, 1.454, 7.985], [4.84, 5.424, 6.064], [10.017, 2.191, 12.013], [10.433, 8.205, 8.463], [0.201, 8.835, 11.867], [6.542, 3.716, 10.12], [7.622, 9.087, 7.742], [9.05, 7.018, 10.458], [4.16, 0.255, 6.614], [5.475, 5.844, 8.639], [7.797, 0.185, 12.168], [4.175, 7.852, 7.22], [10.364, 5.351, 6.852], [8.543, 8.26, 6.689], [1.026, 4.237, 6.995], [2.494, 10.267, 16.024], [3.167, 0.601, 14.87], [4.233, 2.712, 5.47], [7.263, 0.294, 13.74], [5.255, 3.833, 6.086], [5.905, 6.366, 16.348], [7.318, 0.935, 25.254], [1.76, 6.871, 14.631], [7.321, 4.435, 25.264], [2.067, 0.933, 25.255], [6.26, 2.883, 18.889], [3.362, 9.676, 24.886], [3.107, 0.711, 20.637], [7.434, 6.276, 21.139], [10.088, 2.683, 23.495], [1.202, 2.776, 19.286], [5.838, 9.361, 19.572], [2.577, 8.636, 15.84], [9.76, 7.935, 25.307], [7.366, 6.182, 23.302], [3.947, 6.01, 16.808], [5.901, 3.692, 16.006], [7.363, 9.685, 23.297], [2.043, 6.274, 21.173], [6.054, 7.83, 21.651], [3.196, 8.209, 21.044], [6.477, 4.489, 21.452], [7.367, 2.691, 23.3], [0.501, 5.495, 14.375], [7.389, 2.758, 17.199], [2.115, 6.179, 23.302], [3.365, 2.679, 24.888], [7.319, 7.936, 25.256], [9.911, 8.022, 20.135], [3.862, 7.612, 18.148], [8.614, 9.682, 24.881], [4.835, 9.678, 23.495], [0.701, 0.933, 23.781], [8.615, 2.681, 24.885], [6.471, 0.839, 21.549], [8.615, 6.182, 24.888], [3.364, 6.177, 24.89], [0.7, 7.932, 23.782], [4.508, 7.929, 25.313], [7.208, 9.586, 21.084], [4.513, 4.427, 25.314], [3.901, 3.096, 20.557], [5.949, 7.929, 23.785], [0.744, 0.963, 21.65], [4.837, 6.179, 23.502], [5.075, 4.36, 19.728], [2.067, 7.929, 25.258], [0.704, 4.432, 23.785], [4.023, 4.525, 18.001], [1.97, 9.817, 21.228], [9.76, 0.929, 25.306], [10.086, 9.683, 23.489], [3.837, 5.836, 20.547], [4.508, 0.924, 25.308], [2.117, 2.689, 23.301], [1.833, 6.415, 16.817], [1.158, 4.484, 21.562], [0.726, 7.902, 21.696], [4.783, 7.686, 19.981], [5.954, 4.431, 23.789], [1.13, 6.75, 19.386], [2.046, 2.567, 21.004], [7.103, 5.314, 14.202], [4.84, 2.682, 23.501], [2.113, 9.68, 23.299], [9.763, 4.43, 25.308], [5.949, 0.929, 23.783], [8.993, 6.188, 19.825], [1.89, 8.151, 17.937], [2.07, 4.432, 25.263], [8.546, 7.981, 21.575], [10.088, 6.182, 23.498], [1.266, 10.535, 13.163], [8.931, 2.635, 18.431], [1.017, 9.321, 19.512], [8.73, 3.221, 11.715], [8.764, 9.752, 19.77], [3.974, 5.589, 11.258], [8.904, 7.178, 13.241], [5.376, 7.727, 13.667], [7.361, 8.293, 17.505], [8.767, 9.836, 15.607], [10.558, 0.839, 18.484], [3.508, 5.866, 14.853], [4.672, 0.961, 18.947], [7.938, 2.57, 20.886], [0.255, 8.405, 14.62], [10.417, 4.701, 18.385], [0.796, 10.624, 15.856], [5.183, 2.384, 13.576], [6.204, 6.279, 19.506], [2.271, 3.312, 14.85], [9.177, 4.069, 14.301]]}, "run_times": ["melt and quench of 2 cells with the learned potential PET-MAD, 64 runs (165 atoms): 2,137 to 5,387 s each on 4 vCPUs (AMD EPYC, Intel Xeon).", "r²SCAN relaxation, 121 runs (165 atoms): 129 to 1,321 s each on 16 vCPUs (AMD EPYC, Intel Xeon).", "HSE06 single point, 4 runs (165 atoms): 450 to 978 s each on 16 vCPUs (AMD EPYC, Intel Xeon)."]}